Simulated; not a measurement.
{"formula": "Be2PN3", "space_group": "Cmc2_1", "property": "second-order optical susceptibility", "method": {"name": "r²SCAN perturbation theory to third order, for the electrons at low frequency with the ions held", "program": "The DFT code, with our own scripts for the figures over directions", "known_error": "In our tests on 17 crystals with gaps over 1.5 eV in r²SCAN, a main entry was typically 15% from the one measured with infrared light and at worst 3 times it, in NaNO₂, and small entries were far rougher."}, "notes": ["The response has local fields but no excitons, and keeps r²SCAN's own gap, which is about 5.7 eV on its k-mesh, though a mesh can miss the band edges.", "d is half of χ⁽²⁾, in Voigt's notation with x, y and z along a, b and c. Symmetry, and Kleinman's at low frequency, gives the entries that aren't listed, and all change sign in the inverted crystal.", "A powder's d is Kurtz and Perry's root mean square over orientations, which ignores phase matching. The largest d is a size, without its sign.", "The remaining notes are on the crystal's structure and ground state.", "The gap in r²SCAN is typically 20 to 30% too narrow, by our tests."], "values": {"powder_d_pm_per_V": 1.71, "largest_d_with_pump_and_harmonic_polarised_alike_pm_per_V": 2.11, "light_polarised_for_that_d": "at θ = 58° from z and φ = 0° from x", "d_pm_per_V": {"d31": -2.01, "d32": -1.62, "d33": 1.29}, "refractive_indices_for_light_polarised": {"along a": 2.076, "along b": 2.063, "along c": 2.114}, "miller_ratio_pm_per_V": 0.046}, "structure": {"cell": {"a": 8.428, "b": 4.873, "c": 4.564}, "sites": [["Be", "8b", 0.1714, 0.1613, 0], ["P", "4a", 0, 0.3236, 0.484], ["N", "4a", 0, 0.3509, 0.8554], ["N", "8b", 0.16, 0.1733, 0.3794]], "relaxed_in": "r²SCAN", "starting_structure": "a calculated one, made by putting other elements into a structure from the Materials Project or the Crystallography Open Database and relaxing it with the learned potential PET-OMat"}, "ground_state": {"method": "r²SCAN", "program": "dft", "energy_above_hull_meV_per_atom": 0, "magnetic_order": "none"}, "notes_on_the_results": {"notes": ["Miller's ratio is the powder's d over the cube of the mean linear susceptibility. The run bounds its own numerical error at 0.01 pm/V in an entry of d."]}, "run_times": {"this_property": ["r²SCAN DFPT Raman tensors and χ⁽²⁾ with their ground state (12 atoms, 4×4×4 k-mesh, 6×6×6 k-mesh for the field's response in a reduced basis): 2.7 min on 16 vCPUs (Intel Xeon)."]}}